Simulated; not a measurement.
{"formula": "Cd2ZnTe3", "space_group": "Cc", "property": "doping limits", "method": {"name": "r²SCAN+rVV10 supercells of the charged native defects, at one k-point, corrected for their size, and set against HSE06's band edges", "program": "VASP 6.6.1, with our DFT code for the band edges and the permittivity, and pydefect 0.10.1 for the correction", "known_error": "Where two crystals' limits differed by 0.75 eV or more, the one with the lower value had reached the higher measured carrier density in 26 of 26 p-type pairs, mostly against three oxides, and 36 of 47 n-type ones, and in wide gaps the limits can be too hopeful by 0.7 eV or more."}, "notes": ["The limits are from vacancies of Cd, Zn and Te; interstitial Cd, Zn and Te; the antisites Te on Cd, Te on Zn, Cd on Te and Zn on Te. Net charges are in brackets, with any spin. With its electrons paired, each is taken at its usual charges, or, if it has none, at growing charges of both signs, up to one that is too great for it, and beyond 4 only as far as its ions' full charges lead. Unpaired electrons are tried where one of those states has a level for them. A listed state needn't be the defect's stable one anywhere in the gap, and at a high charge may include carriers that the host traps beside it. The supercell has 48 atoms, and its images lie 11.9 Å apart. There, at one mean-value k-point, away from Γ, VASP relaxed 88 defect structures with PBEsol, and then, with r²SCAN+rVV10, each defect's best at each charge that it held. A relaxation stops, often at its first step in the second functional, once it is predicted to gain under 4 meV more in the first or 8 meV in the second, and that gain is counted. One that runs out of steps may have up to 50 meV left. The size correction (after Kumagai and Oba) uses a static permittivity of 10.5 to 10.6 by axis.", "A limit is the Fermi level at which the first of these native defects costs nothing, and says nothing of whether a dopant dissolves or is shallow.", "The remaining notes are on the crystal's structure and ground state.", "The gap in r²SCAN+rVV10 is typically 20 to 30% too narrow, by our tests.", "With spin–orbit coupling a gap in r²SCAN+rVV10 is usually too narrow, so it needn't be nearer the real one than the gap without."], "caution": "Some of these results are doubtful; see the notes after them.", "structure": {"cell": {"a": 7.791, "b": 13.542, "c": 7.771, "beta": 109.16}, "sites": [["Cd", "4a", 0, 0.0845, 0], ["Cd", "4a", 0.0022, 0.2542, 0.4994], ["Zn", "4a", 0.0006, 0.4203, 0.9987], ["Te", "4a", 0.1166, 0.4253, 0.3602], ["Te", "4a", 0.1208, 0.2601, 0.8823], ["Te", "4a", 0.1423, 0.0843, 0.3832]], "relaxed_in": "r²SCAN+rVV10", "starting_structure": "a calculated one from the Alexandria database"}, "values": {"host_band_gap_eV": 1.76, "p_type_limit_above_valence_band_eV": -0.36, "n_type_limit_below_conduction_band_eV": -0.04, "growth_for_these_limits": "the best for each doping"}, "ground_state": {"method": "r²SCAN+rVV10", "program": "our DFT code", "energy_above_hull_meV_per_atom": 4, "magnetic_order": "none"}, "notes_on_the_results": {"notes": ["Aligned by the mean electrostatic potential, HSE06's valence-band top lies 0.23 eV below r²SCAN+rVV10's, and its conduction-band bottom 0.20 eV above r²SCAN+rVV10's, whose gap is 1.33 eV with the supercell's settings. These values leave out spin–orbit coupling, which narrows the ground state's gap by 0.26 eV. The chemical potentials are bounded by the crystal's competing phases, calculated in our DFT code with r²SCAN+rVV10 at 0 K. Any lower form of its own formula is ignored. These energies put the crystal 4 meV per atom above its competing phases of other formulas, which is within the functional's error, so it is taken as level with them, which narrows the chemical potentials' range or fixes them.", "p-type limit: −0.36 eV, counted from the valence-band top into the gap, and so inside the band. Only with the Fermi level there would interstitial Cd (2+) cost nothing. This is with chemical potentials, counted from the elements at 0 K, of −1.03 eV for Cd, −1.07 eV for Zn and 0.00 eV for Te, in equilibrium with elemental Te, solid CdTe from the Materials Project and solid ZnTe from the Materials Project.", "In that growth, with the Fermi level at the valence-band top, the formation energies, in the order in which the donors would pin it, are 0.73 eV for interstitial Cd (2+), 0.76 eV for interstitial Zn (2+), 1.03 eV for Te on Cd (2+), 1.05 eV for Te on Zn (2+), 1.45 eV for the Te vacancy (2+), 3.50 eV for Zn on Te (4+), 3.60 eV for Cd on Te (4+), 3.21 eV for Cd on Te (3+, spin 1/2), 1.13 eV for Te on Cd (+, spin 1/2), 1.17 eV for Te on Zn (+, spin 1/2), 3.60 eV for Zn on Te (3+, spin 1/2), 2.58 eV for Cd on Te (2+), 3.12 eV for Zn on Te (2+), 2.06 eV for interstitial Zn (+, spin 1/2), 2.16 eV for interstitial Cd (+, spin 1/2), 3.31 eV for Cd on Te (+, spin 1/2) and 3.83 eV for Zn on Te (+, spin 1/2). Where a defect costs more at a greater charge, by these energies it never takes that charge with the Fermi level in the gap. Interstitial Cd (2+) has 4 Te at 2.84 Å, 4 Cd at 3.22 to 3.35 Å and 2 Zn at 3.32 Å.", "n-type limit: −0.04 eV, counted from the conduction-band bottom into the gap, and so inside the band. Only with the Fermi level there would the Zn vacancy (2−) cost nothing. By HSE06's edges that is too near the edge to tell whether n-type doping is hindered. This is with chemical potentials, counted from the elements at 0 K, of 0.00 eV for Cd, −0.03 eV for Zn and −1.03 eV for Te, in equilibrium with elemental Cd, solid CdTe from the Materials Project and solid ZnTe from the Materials Project.", "In that growth, with the Fermi level at the conduction-band bottom, the formation energies, in the order in which the acceptors would pin it, are 0.07 eV for the Zn vacancy (2−), 0.16 eV for the Cd vacancy (2−), 1.15 eV for the Te vacancy (2−), 2.01 eV for the Te vacancy (3−, spin 1/2), 3.08 eV for Zn on Te (4−), 2.55 eV for Zn on Te (3−, spin 1/2), 1.75 eV for Zn on Te (2−), 2.71 eV for Cd on Te (3−, spin 1/2), 1.87 eV for Cd on Te (2−), 1.57 eV for the Te vacancy (−, spin 1/2), 1.79 eV for Cd on Te (−, spin 1/2), 1.84 eV for Zn on Te (−, spin 1/2), 4.24 eV for interstitial Te (2−) and 4.28 eV for interstitial Te (−, spin 1/2). Where a defect costs more at a greater charge, by these energies it never takes that charge with the Fermi level in the gap. For a lower form of interstitial Te (2−) and Cd on Te (4−) there is only a rough estimate from PBEsol, by which each would pin the Fermi level later. Around the Zn vacancy (2−), its 4 nearest Te (at first 2.64 Å away) move about 0.2 Å inwards.", "Te on Cd (4+), Te on Cd (3+), Te on Zn (4+) and Te on Zn (3+) are left out, since each doesn't hold that charge here, and takes electrons from the valence band or from distant atoms. Whether a defect holds a charge was tested only in PBEsol or r²SCAN, so a state that is left out might be held with the Fermi level between r²SCAN's band edge and HSE06's. The p-type limit lies beyond r²SCAN's own band edge, so such a state could pin the Fermi level sooner."]}, "run_times": {"this_property": ["Our DFT code, r²SCAN single point, 2 runs (12 atoms): 16 s (3×3×3 k-mesh) and 49 s (108 k-points) on 4 vCPUs (AMD EPYC).", "Our DFT code, r²SCAN single point with band energies (12 atoms, 3×3×3 k-mesh, bands at 80 k-points): 20 s on 16 vCPUs (AMD EPYC).", "Our DFT code, r²SCAN single point with band energies, 2 runs (12 atoms): 19 s (3×3×3 k-mesh, bands at 5 k-points) and 30 s (60 k-points, bands at 4 k-points) on 4 vCPUs.", "Our DFT code, HSE06 single point (12 atoms, 36 k-points): 2.8 min on 16 vCPUs (AMD EPYC).", "Our DFT code, r²SCAN DFPT Γ-point phonons, permittivity and Born charges with their ground state (12 atoms, 4×4×4 k-mesh, 6×6×6 k-mesh for the density and further k-points of its own for the field's response): 3.5 min on 16 vCPUs (AMD EPYC).", "pydefect, finite-size charge corrections, 120 runs: 1 to 4 s each on 4 vCPUs, summing to 4.9 min.", "Its runs, timed or not, include those on the perfect crystal, and any on an element, but not those behind its hull of competing phases."]}}